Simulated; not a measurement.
{"formula": "HfCoB3", "space_group": "Cmcm", "property": "optical response and colour of a metal", "method": {"name": "r²SCAN", "program": "dft", "known_error": "In our tests on 21 metals, its reflectance near 633 nm missed the measured one by 4 percentage points in the median, but by 19 to 28 in copper, TiN and AuAl₂, and in an earlier test by 38 in VN."}, "notes": ["The spectrum is that of independent particles, without local fields or spin–orbit coupling. The free electrons' damping isn't calculated, but taken as 0.1 eV. The transitions between bands are smeared by 0.1 eV, and their lifetimes, which would smooth peaks and dips, are left out.", "A reflectance is a flat surface's at normal incidence, and the colour is that of its mirror reflection in daylight. They and ε are means over polarisations. The film is free-standing and has that mean ε, and the sunlight is AM1.5G. The sphere is far smaller than the wavelength, and a value for a range is a mean over photon energy.", "The lowest plasmon is taken as the first energy at which ε₁ rises through zero with an ε₂ under 2, or under 5 if that zero is sharp. The strongest peak of energy loss can lie far higher. Over 8 eV ε₁ often grazes zero, so the plasmon can be many eV wide, and another zero could have counted. Its energy hasn't been tested against measurement.", "The remaining notes are on the crystal's structure and ground state.", "r²SCAN puts the magnetic metals Cr, Fe and Co too low in energy beside many of their compounds, so one that has been made can seem unstable, most of all where that element is among its competing phases."], "structure": {"cell": {"a": 3.299, "b": 17.771, "c": 3.098}, "sites": [["Hf", "4c", 0, 0.0778, 0.25], ["Co", "4c", 0, 0.7939, 0.25], ["B", "4c", 0, 0.3683, 0.25], ["B", "4c", 0, 0.4745, 0.25], ["B", "4c", 0, 0.6826, 0.25]], "relaxed_in": "r²SCAN", "starting_structure": "a calculated one from the Alexandria database"}, "values": {"unscreened_plasma_energy_of_free_electrons_eV": 2.59, "least_unscreened_plasma_energy_over_polarisations_eV": 2.32, "polarisation_of_plasmon_and_onset": "along c", "lowest_plasmon_eV": 22.89, "interband_onset_eV": null, "reflectance_percent": {"450 nm": 47, "550 nm": 55, "633 nm": 54, "650 nm": 54}, "permittivity_at_633_nm": {"ε1": 7.4, "ε2": 20}, "interband_ε2": {"0.5 eV": 24, "0.75 eV": 23, "1 eV": 27, "1.25 eV": 30, "1.5 eV": 38, "2 eV": 21, "3 eV": 14, "5 eV": 8.5}, "colour_CIELAB": {"L*": 78, "a*": -3, "b*": 7, "C*": 8}, "sunlight_absorbed_by_an_opaque_piece_percent": 46, "daylight_through_a_10_nm_film_percent": 19, "width_of_hyperbolic_range_eV": 0.0, "absorption_of_a_small_sphere_in_water_um2_per_um3": {"400 to 700 nm": 13, "700 to 1350 nm": 3.2}, "mean_interband_ε2_from_800_to_2500_nm": 28}, "ground_state": {"method": "r²SCAN", "program": "dft", "energy_above_hull_meV_per_atom": 94, "magnetic_order": "none"}, "notes_on_the_results": {"notes": ["The free electrons' plasma energy is 2.59 eV (2.5 along a, 2.3 along b and 2.9 along c). The plasmon is given for light polarised along c, where the crystal conducts best. That polarisation's ε₁ first rises through zero at 0.56 eV, but with an ε₂ of 28 that is too damped to count as a plasmon. The lowest zero that is sharp, or has little loss, is the plasmon at 22.89 eV.", "Up to 8 eV, the mean ε₂ of the transitions between bands has local peaks of 38 at 1.5 eV and 27 at 2.2 eV. For light polarised along c, the ε₂ of the transitions between bands is already over 1 at 0.3 eV, the lowest energy that is looked at, so no onset is given. A clear window, in which it stays under 1 just above the plasmon, is looked for only where the plasmon lies under 5 eV.", "At 633 nm, by axis, ε is 25 + 19i along a, −2.2 + 25i along b and −0.27 + 17i along c. Depending on the polarisation, it reflects 50% along a, 59% along b and 52% along c, a contrast of 8 points by the unrounded values.", "The absorption of a small sphere of it in water has no strong, clear peak between 0.5 and 5 eV, but rises to 50 μm² per μm³ by 5 eV. The sphere's plasmon needs ε₁ near −3.5 and a small ε₂.", "From 6.03 eV to 8 eV, the highest that is looked at, ε₁ is negative for one polarisation and positive for another, and that is the widest of several such stretches. But to count as hyperbolic it has to be larger in size than ε₂ in both, and no such range is 0.05 eV wide. Within that stretch it comes nearest at 7.36 eV, where ε is −1.4 + 7.5i along a, 0.09 + 6.6i along b and 1.6 + 7.5i along c."]}, "run_times": {"this_property": ["r²SCAN single point with independent-particle optics (10 atoms, 630 k-points, 315-point k-mesh for the optics, 106 bands, k·p interpolation between the k-points): 74 s on 4 vCPUs (AMD EPYC)."]}}